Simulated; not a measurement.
{"film": "amorphous In–Zn oxide (In:Zn = 1:3)", "defect": "two H in an oxygen vacancy", "method": "Plane-wave PAW DFT in VASP 6.6.1, with the potentials In_d, Ga_d_GW, Zn, O and H, at 450 eV, in a periodic amorphous cell of about 72 metal atoms, made self-consistent at the one k-point (¼, ¼, ¼). Each run begins with a rough one in PBEsol, which in a charged cell gives a BRMIX warning, as it starts from neutral atoms. Every run is a single point at a structure that r²SCAN relaxed in our DFT code, in a cell that a learned potential had quenched. A defect's structure is a minimum from a search about one site. It needn't be the lowest there, nor its charge the stable one. The cell has one defect for about 100 O, and a uniform background cancels any charge. Its O are matched to the perfect film's by the least movement, which also names any vacant site, and a distance from the defect is from the nearest of that site and its H. r²SCAN and LAK are meta-GGAs, and HSE06 is a screened hybrid. A quadrupole coupling, as NMR sees it, is C_Q = eQV_zz/h, where V_zz is the largest principal value in size of the electric field gradient at the nucleus, with the atoms at rest and no spin. η is that tensor's asymmetry, from 0 to 1, and near 1 the sign of C_Q means little. Q is 2.85783 for ²H, −25.58 for ¹⁷O, 772 for ¹¹⁵In, 107 for ⁷¹Ga and 122 for ⁶⁷Zn, in mb (Pyykkö, Mol. Phys. 116, 1328, 2018), the last good to 8%. The cores are frozen, so their polarisation is left out. The atoms described are any H, any hydroxyl's O, the nearest metal to any H on metal and, where electrons are trapped, the nearby metal or pair of metals whose spheres gain most s electrons in r²SCAN. Beside an H, those must also match the metals that hold the electrons in our DFT code. If that leaves no O or no metal, the most changed one is added, which is that within 4 Å whose 1s level the defect moves most, up or down. In, Ga and Zn count as bonded to O within 2.65, 2.35 and 2.5 Å, and to H within 2.45, 2.2 and 2.25, and H to O within 1.3.", "film's_making": "The film is modelled by 7 cubic, periodic and stoichiometric cells of 153 atoms, with no surface and no hydrogen of their own. A learned potential cooled each from a melt, at 30 K/ps from 1,900 to 700 K, at no pressure. Most compositions were cooled more slowly, but those like this one then tend to crystallise. 3 more of this film's cells were dropped for beginning to crystallise. r²SCAN relaxed the cells to zero pressure, though a cube keeps a shear stress of about 1 GPa, and aged them: it put a vacancy (neutral, and +2) or a proton at each O, or a hydride beside each metal atom, relaxed, undid that and relaxed again, and kept any form that was over 0.04 eV lower with no O–O or metal–metal bond. A wider search can still find lower ones. A sputtered or ALD film isn't made so, and its structure may differ.", "known_errors": "Against PySCF's r²SCAN with all electrons in 11 small molecules, the gradients at In, Ga and Zn were on average 10 to 12% too small with the usual potentials, and 2 to 4% with semicore ones, which free the next s and p shells. With either they were about 4% too small at O, and 3% too large at H. In four cells of amorphous InGaZnO₄, semicore potentials raised In's by 10%, Ga's by 9% and Zn's by 4%. No value here is corrected for that. In five defects' cells with the usual potentials, a cutoff of 600 eV or four k-points moved an element's in r²SCAN by under 1% on average. No larger cell was tried, and no second code has repeated a film.", "lab_check": "Against seven measured couplings of Zn, Ga and O in crystalline oxides and hydroxides, r²SCAN's median miss was 20%, which misses our bar of 15%, LAK's 20% and HSE06's 18%. r²SCAN's were 20 to 26% too small at three Ga, 43% at the one Zn, and up to 17% too large at three O. With semicore potentials, which we tried afterwards, its median miss was 18%. We found none at In or H, or in a film.", "series": "Quadrupole couplings: pairs of H in oxygen vacancies in amorphous In–Zn oxide (In:Zn = 1:3)", "cell": {"name": "cell 2, site 141", "atoms_with_no_defect": "In18 Zn54 O81", "side_Å": 12.27, "film's_density_g/cm³": 6.03}, "charge": "+2", "hydrogen_is": "one H on metal and a hydroxyl", "metals_about_the_vacant_site_in_the_perfect_film": "InZn3", "atoms_within_4_Å_of_the_defect_or_described_below,_by_their_numbers_in_this_cell,_xyz_in_Å": "the vacant site: 0.29 -0.37 0.28; H 152: 0.00 0.00 0.00; H 153: -0.80 3.02 -1.14; O 137: 0.03 3.00 -0.57; O 149: -1.72 3.05 -2.47; Zn 56: 0.34 1.50 0.69; Zn 32: -1.63 -0.41 0.21; In 6: 1.80 -0.33 -1.62; In 5: 1.44 2.90 -2.23; Zn 18: 1.08 -2.26 1.72; O 136: 2.88 -1.01 0.01; Zn 57: -1.21 1.29 -3.16; Zn 60: -0.27 4.21 1.26; O 143: -1.89 -0.51 2.20; Zn 64: -1.13 4.23 -3.85; Zn 50: -3.38 4.09 -2.29; O 120: 0.69 1.03 -2.86; Zn 61: 2.96 0.01 1.65; O 128: 2.16 1.77 1.47; O 90: 0.58 -1.96 -2.36; Zn 31: -3.31 2.52 0.78; O 106: -2.38 4.06 1.44; O 91: -3.13 0.79 -0.04; O 150: -2.65 -1.77 -0.73; O 147: -0.04 5.89 0.29; O 133: -0.44 2.43 2.19; O 142: 2.15 -1.28 2.91; O 93: 0.89 4.12 -3.87; Zn 37: -1.29 -5.88 -1.17; O 86: 1.48 -3.67 0.55; Zn 34: 0.84 -3.51 -1.26; O 77: 2.88 1.65 -1.29; O 102: -4.33 3.39 -0.71; O 95: -0.90 6.08 -3.04; O 89: 2.57 4.34 -1.13; Zn 30: -1.28 0.93 3.32; In 15: -1.61 -2.27 -2.46; O 101: -3.20 5.88 -1.27; O 76: -0.33 -3.23 2.61; Zn 23: -4.36 1.44 -1.43; Zn 68: 1.80 5.91 -0.27", "nuclei": [{"nucleus": "²H of atom 152", "is": "an H on metal", "neighbours_(and_how_many_O_each_metal_has)": "Zn at 1.69 Å (3 O), Zn at 1.70 Å (3 O), In at 2.44 Å (5 O); nearest O at 2.94 and 3.05 Å", "C_Q_MHz": {"r²SCAN": -0.043, "LAK": -0.044, "HSE06": -0.045}, "η": {"r²SCAN": 0.96, "LAK": 0.95, "HSE06": 0.97}}, {"nucleus": "²H of atom 153", "is": "a hydroxyl's H", "neighbours_(and_how_many_O_each_metal_has)": "nearest O at 1.012 and 1.62 Å; its O has Zn at 1.98 Å (3 O), In at 2.18 Å (5 O), Zn at 2.21 Å (5 O)", "C_Q_MHz": {"r²SCAN": 0.171, "LAK": 0.168, "HSE06": 0.171}, "η": {"r²SCAN": 0.04, "LAK": 0.05, "HSE06": 0.04}}, {"nucleus": "¹⁷O of atom 137", "is": "a hydroxyl's O", "neighbours_(and_how_many_O_each_metal_has)": "Zn at 1.98 Å (3 O), In at 2.18 Å (5 O), Zn at 2.21 Å (5 O); H at 1.012 Å", "from_the_defect_Å": 1.01, "in_the_perfect_film": "Zn at 1.95 Å (4 O), Zn at 1.99 Å (4 O), Zn at 2.05 Å (5 O), In at 2.09 Å (5 O)", "moved_from_there_Å": 0.34, "in_the_perfect_film_in_r²SCAN": {"C_Q_MHz": -1.74, "η": 0.75}, "C_Q_MHz": {"r²SCAN": -4.1, "LAK": -4.33, "HSE06": -4.11}, "η": {"r²SCAN": 0.59, "LAK": 0.5, "HSE06": 0.65}}, {"nucleus": "⁶⁷Zn of atom 56", "is": "the nearest metal to an H on metal", "neighbours": "O at 1.93, 1.98 and 2.00 Å; H at 1.69 Å; nearest metal Zn at 2.79 Å", "from_the_defect_Å": 1.69, "in_the_perfect_film": "O at 1.95, 1.95, 2.00 and 2.02 Å; nearest metal Zn at 2.90 Å", "moved_from_there_Å": 0.26, "in_the_perfect_film_in_r²SCAN": {"C_Q_MHz": -14.6, "η": 0.82}, "C_Q_MHz": {"r²SCAN": -10.8, "LAK": -11.2, "HSE06": -11.6}, "η": {"r²SCAN": 0.97, "LAK": 0.94, "HSE06": 0.89}}], "other_atoms_within_4_Å": {"columns": "the atom (and its neighbours), its distance from the defect in Å, C_Q in MHz in the perfect film in r²SCAN, the same here in r²SCAN, LAK and HSE06, and η here in r²SCAN", "rows": ["O 149 (Zn3, was Zn4) 1.62 3.33 -3.42 -3.29 -3.52 0.94", "Zn 32 (3 O and 1 H, was 4 O) 1.70 13.8 -12.1 -12.3 -12.6 0.72", "In 6 (5 O and 1 H, was 6 O) 2.42 157 -209 -209 -224 1.00", "In 5 (5 O) 2.50 137 258 259 274 0.19", "Zn 18 (3 O, was 4 O) 2.51 12.1 48.4 49.3 49.1 0.41", "O 136 (InZn2) 2.68 4.88 4.45 4.24 4.61 0.77", "Zn 57 (4 O, was 5 O) 2.70 19.1 20.5 21.0 20.8 0.39", "Zn 60 (5 O) 2.73 18.6 -28.2 -28.9 -29.1 0.72", "O 143 (InZn3) 2.91 -2.31 -1.33 -1.29 -1.33 0.74", "Zn 64 (4 O) 2.99 -22.5 -21.4 -21.7 -22.6 0.89", "Zn 50 (4 O, was 5 O) 3.02 17.4 17.4 17.8 17.8 0.27", "O 120 (In2Zn2) 3.03 1.35 -1.73 -1.60 -1.84 0.61", "Zn 61 (4 O) 3.03 8.1 8.3 8.4 8.5 0.70", "O 128 (InZn3) 3.08 -1.35 1.14 1.19 1.07 0.68", "O 90 (In3Zn) 3.10 -1.53 -2.33 -2.14 -2.54 0.32", "Zn 31 (4 O) 3.19 19.3 -23.8 -24.1 -25.1 0.17", "O 106 (InZn3) 3.19 2.42 1.60 1.56 1.62 0.67", "O 91 (InZn3, was Zn4) 3.23 -1.79 -2.18 -2.05 -2.25 0.41", "O 150 (InZn3) 3.27 3.06 3.77 3.62 3.88 0.55", "O 147 (Zn4) 3.29 -1.23 0.85 0.75 0.91 0.68", "O 133 (InZn3, was InZn4) 3.30 2.41 2.15 2.13 2.11 0.73", "O 142 (InZn3) 3.36 -1.27 -1.34 -1.28 -1.47 0.35", "O 93 (In2Zn2) 3.39 -2.22 2.04 2.01 2.14 0.98", "Zn 37 (4 O) 3.41 -12.6 -11.6 -11.8 -12.1 0.08", "O 86 (Zn4) 3.53 -1.76 -1.49 -1.40 -1.53 0.77", "Zn 34 (4 O) 3.54 -19.9 -20.1 -20.3 -20.9 0.87", "O 77 (In3Zn) 3.56 1.61 -0.99 -0.93 -1.04 0.65", "O 102 (Zn4, was InZn3) 3.57 1.26 1.58 1.53 -1.59 1.00", "O 95 (InZn3) 3.61 -2.01 -1.78 -1.73 -1.85 0.85", "O 89 (InZn3) 3.62 -1.00 1.01 0.98 -1.08 0.88", "Zn 30 (4 O) 3.66 20.7 20.1 20.5 20.4 0.67", "In 15 (5 O) 3.72 271 270 267 284 0.97", "O 101 (In2Zn2) 3.73 3.23 3.23 3.10 3.37 0.27", "O 76 (Zn4) 3.75 1.77 0.96 0.97 0.94 0.04", "Zn 23 (4 O, was 5 O) 3.90 -16.8 17.9 18.4 18.4 0.90", "Zn 68 (4 O) 3.98 -19.2 -18.4 -18.7 -19.2 0.69"]}, "run_times": ["r²SCAN ground state, with core levels and field gradients, in VASP, 2 runs (153 to 154 atoms): 330 to 593 s each on 16 vCPUs (AMD EPYC, Intel Xeon).", "LAK ground state, with core levels and field gradients, in VASP (154 atoms): 523 s on 16 vCPUs (Intel Xeon).", "HSE06 ground state, with core levels and field gradients, in VASP (154 atoms): 1,647 s on 16 vCPUs (Intel Xeon)."]}